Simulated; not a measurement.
{"material": "PtSn on ZnO(0001)", "family": "contacts to zinc oxide and gallium oxide", "design": {"semiconductor": "ZnO", "face": "(0001)", "contact": "PtSn"}, "name": "PtSn on ZnO(0001)", "semiconductor": "ZnO", "semiconductor_face": "(0001)", "contact": "PtSn", "contact_structure": "relaxed from COD 1539840", "contact_space_group": "P6_3/mmc", "spin": "none, so any magnetic order is left out", "terminating_element": null, "segregated_element": null, "method": "Periodic cells of alternating semiconductor and contact, each with two interfaces and its own orientation of the contact, which takes the strain. The learned potential PET-MAD chose each cell's endings and arrangement. Our DFT code then relaxed all but the semiconductor's middle in r²SCAN (PAW, 480 eV). A barrier joins r²SCAN's Fermi level to the bulk's HSE06 band edges through the electrostatic potential in that middle, with spin–orbit coupling in the valence edge. It is the named face's, and the interface energy is the mean of that face's and the opposite one's. The interface energy is against the bulk semiconductor and the strained contact, whose strain energy is the learned potential's, at the chemical potentials given, which are in the middle of any range that is left free, and against the pure element for any added atoms. That with no reservoir has each cell at the potentials that favour it least, of those that the two crystals allow. A relaxation has settled once its forces are under 0.12 eV/Å and the next step promises under 0.03 eV, or once they are under 0.35 eV/Å and two steps have gained under 0.03 eV.", "check_against_measurements": {"summary": "This method failed its comparison with measurements on such contacts. Against published electron barriers of 28 contacts on ZnO and β-Ga₂O₃, it was 0.57 eV off (root mean square), and 0.28 eV too low on average. The difference between two contacts was 0.75 eV off, which is worse than the 0.25 eV of predicting none, as it makes barriers vary with the metal far more than measured ones do. Compounds and interface energies are unchecked. That comparison came before the search was made to favour stoichiometric faces, and a rerun of most of its cases was still worse than predicting none. The calculated gaps of ZnO and β-Ga₂O₃ are only 2.50 and 4.19 eV, against a measured 3.35 (as quoted in Allen's thesis, University of Canterbury, 2008) and 4.88 (as quoted by Mock et al., Physical Review B 96, 245205, 2017), so hole barriers are probably too low. So these values are this method's, and aren't known to be a real contact's.", "properties": {}}, "notes": ["on this polar face the barrier is rough, as the potential's slope in the semiconductor's middle is followed in a straight line to the face", "every interface is clean and at 0 K; the search lets the outer 3 to 4 Å of each crystal mix, which for a reactive metal can take up most or all of the contact, as that may be only 11 Å thick", "the search is short and can miss the lowest arrangement, and the barriers have no image lowering or band bending", "the k-mesh is shifted to leave out the zone's centre, so states at a band's very edge aren't sampled; a negative barrier means that the Fermi level lies in the band, and its size is rough", "VASP supplied the band edges' small steps from the k-mesh to the true extrema, and the spin–orbit shift", "in choosing the cells, any more or less O than a stoichiometric face has was priced at whichever end of the semiconductor's range of chemical potentials favours it least", "the search could add or remove outer atoms, so the element that meets the contact needn't be the one that usually ends this face"], "caution": "Some of these results are doubtful; see the notes after them.", "electron_barrier_eV": -0.08, "hole_barrier_eV": 2.58, "hse06_band_gap_eV": 2.5, "interface_energy_J_per_m2": 1.31, "interface_energy_with_no_reservoir_J_per_m2": 1.48, "values_are": "means over the cells", "cells_without_a_result": 0, "barrier_standard_error_eV": 0.19, "barrier_standard_error_is": "from the 0.27 eV by which such a contact's cells usually scatter", "chemical_potentials_against_the_elements_eV": {"Zn": -1.64, "O": -1.64, "Pt": -0.67, "Sn": -0.67}, "cells": [{"contact_face": "(10-10)", "contact_strains_percent": [4.4, 2.4], "area_angstrom2": 72.7, "formula": "O72Pt24Sn24Zn72", "electron_barrier_eV": 0.1, "hole_barrier_eV": 2.4, "interface_energy_J_per_m2": 1.25, "rough_electron_barrier_at_the_opposite_face_eV": 0.77, "k_mesh": [6, 2, 1], "largest_force_eV_per_angstrom": 0.095, "relaxation_settled": true, "thickest_mixed_layer_angstrom": 0.0, "contact_atoms": 48, "contact_atoms_over_3.6_angstrom_from_the_semiconductors": 30, "structure_from_the_learned_potential": {"lattice_angstrom": [[0.0, 5.61, 0.0], [-12.955, 0.0, 0.0], [-3.79, 2.015, 37.356]], "species": ["Sn", "Sn", "Sn", "Pt", "Pt", "Pt", "Pt", "Pt", "Pt", "Sn", "Sn", "Sn", "O", "O", "O", "O", "O", "O", "O", "O", "Zn", "Zn", "Zn", "Zn", "Zn", "Zn", "Zn", "Zn", "O", "O", "O", "O", "O", "O", "O", "O", "Zn", "Zn", "Zn", "Zn", "Zn", "Zn", "Zn", "Zn", "O", "O", "O", "O", "O", "O", "O", "O", "Zn", "Zn", "Zn", "Zn", "Zn", "Zn", "Zn", "Zn", "O", "O", "O", "O", "O", "O", "O", "O", "Zn", "Zn", "Zn", "Zn", "Zn", "Zn", "Zn", "Zn", "O", "O", "O", "O", "O", "O", "O", "O", "Zn", "Zn", "Zn", "Zn", "Zn", "Zn", "Zn", "Zn", "O", "O", "O", "O", "O", "O", "O", "O", "Zn", "Zn", "Zn", "Zn", "Zn", "Zn", "Zn", "Zn", "O", "O", "O", "O", "O", "O", "O", "O", "Zn", "Zn", "Zn", "Zn", "Zn", "Zn", "Zn", "Zn", "Zn", "Zn", "O", "O", "O", "O", "O", "O", "Zn", "Zn", "Zn", "O", "O", "Zn", "Zn", "Zn", "Zn", "Zn", "O", "O", "O", "Zn", "Zn", "O", "O", "O", "Zn", "O", "O", "Zn", "Zn", "Zn", "Sn", "Sn", "Sn", "Pt", "Pt", "Pt", "Pt", "Pt", "Pt", "Sn", "Sn", "Sn", "Sn", "Sn", "Sn", "Pt", "Pt", "Pt", "Pt", "Pt", "Pt", "Sn", "Sn", "Sn", "Sn", "Sn", "Sn", "Pt", "Pt", "Pt", "Pt", "Pt", "Pt", "Sn", "Sn", "Sn"], "cartesian_positions_angstrom": [[-11.332, 1.099, -14.555], [-6.977, 1.16, -14.489], [-2.731, 1.164, -14.49], [-9.183, 2.498, -13.624], [-0.525, 2.496, -13.622], [-4.855, 5.399, -13.552], [-0.531, 5.331, -13.505], [-9.179, 5.333, -13.504], [-4.855, 2.612, -13.386], [-11.331, 3.82, -12.713], [-7.055, 4.017, -12.449], [-2.656, 4.02, -12.448], [-6.534, 5.366, -10.774], [-3.18, 5.368, -10.774], [-7.93, 2.928, -10.774], [-1.784, 2.93, -10.774], [-11.335, 3.047, -10.761], [-0.013, 0.099, -10.694], [-9.699, 0.098, -10.692], [-4.859, 2.654, -10.722], [-0.058, 1.987, -10.313], [-9.657, 1.987, -10.312], [-6.456, 1.68, -10.207], [-3.26, 1.682, -10.209], [-4.857, 4.51, -10.094], [-11.334, 4.967, -9.983], [-8.24, 4.753, -9.906], [-1.473, 4.755, -9.907], [-12.956, 1.933, -8.261], [-9.714, 1.932, -8.261], [-3.224, 1.801, -8.205], [-6.49, 1.8, -8.204], [-4.857, 4.626, -8.134], [-11.335, 4.755, -8.055], [-8.116, 4.68, -8.0], [-1.598, 4.681, -8.0], [-4.858, 2.728, -7.56], [-11.336, 2.842, -7.575], [-8.083, 2.762, -7.522], [-1.632, 2.762, -7.523], [-9.719, 0.112, -7.472], [0.004, 0.112, -7.472], [-6.448, 5.581, -7.47], [-3.268, 5.582, -7.471], [-9.716, 0.028, -5.511], [-11.336, 2.818, -5.58], [-6.468, -0.01, -5.511], [-8.091, 2.796, -5.546], [-3.249, -0.009, -5.512], [-4.858, 2.782, -5.576], [-0.001, 0.028, -5.511], [-1.626, 2.796, -5.547], [-11.336, 4.681, -4.913], [0.008, 1.898, -4.897], [-8.103, 4.669, -4.912], [-9.726, 1.898, -4.897], [-4.859, 4.64, -4.9], [-6.475, 1.864, -4.901], [-1.614, 4.669, -4.912], [-3.242, 1.864, -4.901], [-11.336, 4.675, -2.929], [0.0, 1.87, -2.929], [-8.097, 4.675, -2.929], [-9.716, 1.87, -2.929], [-4.858, 4.675, -2.929], [-6.478, 1.87, -2.929], [-1.619, 4.675, -2.929], [-3.239, 1.87, -2.929], [-9.716, 0.0, -2.296], [-11.336, 2.805, -2.296], [-6.478, 0.0, -2.296], [-8.097, 2.805, -2.296], [-3.239, 0.0, -2.296], [-4.858, 2.805, -2.296], [0.0, 0.0, -2.296], [-1.619, 2.805, -2.296], [-9.716, 0.0, -0.316], [-11.336, 2.805, -0.316], [-6.478, 0.0, -0.316], [-8.097, 2.805, -0.316], [-3.239, 0.0, -0.316], [-4.858, 2.805, -0.316], [0.0, 0.0, -0.316], [-1.619, 2.805, -0.316], [-11.336, 4.675, 0.316], [0.0, 1.87, 0.316], [-8.097, 4.675, 0.316], [-9.716, 1.87, 0.316], [-4.858, 4.675, 0.316], [-6.478, 1.87, 0.316], [-1.619, 4.675, 0.316], [-3.239, 1.87, 0.316], [-11.336, 4.675, 2.296], [0.0, 1.87, 2.296], [-8.097, 4.675, 2.296], [-9.716, 1.87, 2.296], [-4.858, 4.675, 2.296], [-6.478, 1.87, 2.296], [-1.619, 4.675, 2.296], [-3.239, 1.87, 2.296], [-9.716, 0.0, 2.929], [-11.336, 2.805, 2.929], [-6.478, 0.0, 2.929], [-8.097, 2.805, 2.929], [-3.239, 0.0, 2.929], [-4.858, 2.805, 2.929], [0.0, 0.0, 2.929], [-1.619, 2.805, 2.929], [-9.711, -0.001, 4.915], [-11.339, 2.802, 4.923], [-6.479, -0.002, 4.927], [-8.099, 2.807, 4.914], [-3.246, -0.0, 4.914], [-4.858, 2.806, 4.914], [-0.001, 0.007, 4.914], [-1.619, 2.802, 4.924], [-11.336, 4.679, 5.503], [-0.002, 1.867, 5.54], [-8.101, 4.668, 5.531], [-9.713, 1.866, 5.518], [-4.857, 4.668, 5.53], [-6.479, 1.876, 5.51], [-1.622, 4.68, 5.503], [-3.245, 1.866, 5.519], [-4.863, 2.786, 8.149], [-8.095, 2.785, 8.149], [-11.337, 4.693, 7.495], [-1.621, 4.694, 7.495], [-6.479, 1.886, 7.505], [-0.001, 1.865, 7.551], [-8.106, 4.657, 7.537], [-4.852, 4.657, 7.535], [-6.479, 0.013, 8.043], [-9.726, 5.605, 8.119], [-3.234, 5.604, 8.121], [-3.255, 1.86, 7.516], [-9.703, 1.86, 7.514], [-1.647, 2.828, 8.066], [-11.312, 2.828, 8.067], [-0.002, 5.58, 8.127], [-8.044, 4.713, 10.663], [-4.922, 4.714, 10.676], [-6.481, 0.049, 10.042], [-1.645, 2.859, 10.055], [-11.317, 2.856, 10.056], [-3.14, 1.818, 10.774], [-9.825, 1.816, 10.781], [-3.256, 5.595, 10.129], [-9.708, 5.595, 10.126], [-0.003, 5.59, 10.149], [-0.006, 1.875, 10.455], [-8.11, 2.77, 10.158], [-4.853, 2.773, 10.161], [-11.318, 4.704, 10.893], [-1.645, 4.706, 10.894], [-6.48, 1.83, 10.9], [-4.307, 3.195, 12.886], [-8.633, 3.197, 12.886], [-12.947, 3.154, 12.863], [-10.828, 4.597, 13.545], [-2.112, 4.594, 13.546], [-10.745, 1.706, 13.479], [-2.194, 1.704, 13.477], [-6.473, 1.804, 13.553], [-6.469, 4.685, 13.368], [-12.945, 0.398, 14.636], [-4.332, 0.366, 14.626], [-8.607, 0.365, 14.635], [-6.479, 3.211, 15.934], [-10.792, 3.16, 15.936], [-2.151, 3.155, 15.934], [-8.637, 1.775, 17.017], [-12.948, 1.767, 17.029], [-4.319, 1.774, 17.007], [-8.628, 4.581, 17.024], [-12.948, 4.575, 17.012], [-4.326, 4.58, 17.009], [-6.475, 0.379, 18.1], [-10.787, 0.365, 18.1], [-2.159, 0.359, 18.069], [-8.637, 3.182, 19.396], [-12.941, 3.181, 19.389], [-4.332, 3.176, 19.382], [-10.769, 1.769, 20.476], [-2.161, 1.775, 20.42], [-6.507, 1.77, 20.482], [-10.805, 4.572, 20.483], [-2.162, 4.582, 20.451], [-6.472, 4.573, 20.475], [-8.636, 0.304, 21.579], [-12.95, 0.412, 21.498], [-4.326, 0.408, 21.498]]}, "structure_relaxed_in_r2scan": {"lattice_angstrom": [[0.0, 5.61, 0.0], [-12.955, 0.0, 0.0], [-3.771, 2.009, 37.301]], "species": ["Sn", "Sn", "Sn", "Pt", "Pt", "Pt", "Pt", "Pt", "Pt", "Sn", "Sn", "Sn", "O", "O", "O", "O", "O", "O", "O", "O", "Zn", "Zn", "Zn", "Zn", "Zn", "Zn", "Zn", "Zn", "O", "O", "O", "O", "O", "O", "O", "O", "Zn", "Zn", "Zn", "Zn", "Zn", "Zn", "Zn", "Zn", "O", "O", "O", "O", "O", "O", "O", "O", "Zn", "Zn", "Zn", "Zn", "Zn", "Zn", "Zn", "Zn", "O", "O", "O", "O", "O", "O", "O", "O", "Zn", "Zn", "Zn", "Zn", "Zn", "Zn", "Zn", "Zn", "O", "O", "O", "O", "O", "O", "O", "O", "Zn", "Zn", "Zn", "Zn", "Zn", "Zn", "Zn", "Zn", "O", "O", "O", "O", "O", "O", "O", "O", "Zn", "Zn", "Zn", "Zn", "Zn", "Zn", "Zn", "Zn", "O", "O", "O", "O", "O", "O", "O", "O", "Zn", "Zn", "Zn", "Zn", "Zn", "Zn", "Zn", "Zn", "Zn", "Zn", "O", "O", "O", "O", "O", "O", "Zn", "Zn", "Zn", "O", "O", "Zn", "Zn", "Zn", "Zn", "Zn", "O", "O", "O", "Zn", "Zn", "O", "O", "O", "Zn", "O", "O", "Zn", "Zn", "Zn", "Sn", "Sn", "Sn", "Pt", "Pt", "Pt", "Pt", "Pt", "Pt", "Sn", "Sn", "Sn", "Sn", "Sn", "Sn", "Pt", "Pt", "Pt", "Pt", "Pt", "Pt", "Sn", "Sn", "Sn", "Sn", "Sn", "Sn", "Pt", "Pt", "Pt", "Pt", "Pt", "Pt", "Sn", "Sn", "Sn"], "cartesian_positions_angstrom": [[-11.331, 1.11, -14.52], [-6.984, 1.159, -14.478], [-2.726, 1.191, -14.492], [-9.174, 2.504, -13.634], [-0.532, 2.519, -13.652], [-4.84, 5.411, -13.59], [-0.546, 5.354, -13.514], [-9.175, 5.338, -13.511], [-4.863, 2.619, -13.398], [-11.334, 3.816, -12.725], [-7.053, 4.024, -12.455], [-2.659, 4.025, -12.459], [-6.533, 5.358, -10.767], [-3.178, 5.359, -10.767], [-7.93, 2.926, -10.769], [-1.788, 2.927, -10.775], [-11.335, 3.043, -10.771], [-0.014, 0.088, -10.658], [-9.703, 0.091, -10.639], [-4.858, 2.65, -10.685], [-0.058, 1.981, -10.326], [-9.659, 1.983, -10.316], [-6.461, 1.674, -10.216], [-3.254, 1.674, -10.218], [-4.855, 4.511, -10.094], [-11.338, 4.949, -9.967], [-8.232, 4.735, -9.903], [-1.481, 4.735, -9.904], [-12.956, 1.936, -8.253], [-9.716, 1.938, -8.245], [-3.22, 1.8, -8.197], [-6.495, 1.8, -8.196], [-4.857, 4.627, -8.123], [-11.337, 4.749, -8.028], [-8.113, 4.679, -7.985], [-1.601, 4.679, -7.988], [-4.858, 2.726, -7.58], [-11.337, 2.84, -7.571], [-8.083, 2.763, -7.524], [-1.631, 2.763, -7.526], [-9.717, 0.112, -7.483], [0.001, 0.113, -7.481], [-6.448, 5.583, -7.474], [-3.267, 5.583, -7.474], [-9.714, 0.026, -5.506], [-11.336, 2.814, -5.566], [-6.466, -0.012, -5.502], [-8.089, 2.792, -5.536], [-3.249, -0.012, -5.503], [-4.858, 2.779, -5.577], [-0.002, 0.026, -5.505], [-1.626, 2.792, -5.538], [-11.335, 4.682, -4.924], [0.008, 1.896, -4.902], [-8.103, 4.668, -4.921], [-9.724, 1.895, -4.903], [-4.858, 4.635, -4.909], [-6.472, 1.862, -4.909], [-1.613, 4.668, -4.921], [-3.244, 1.862, -4.909], [-11.336, 4.675, -2.929], [0.0, 1.87, -2.929], [-8.097, 4.675, -2.929], [-9.716, 1.87, -2.929], [-4.858, 4.675, -2.929], [-6.478, 1.87, -2.929], [-1.619, 4.675, -2.929], [-3.239, 1.87, -2.929], [-9.716, 0.0, -2.296], [-11.336, 2.805, -2.296], [-6.478, 0.0, -2.296], [-8.097, 2.805, -2.296], [-3.239, 0.0, -2.296], [-4.858, 2.805, -2.296], [0.0, 0.0, -2.296], [-1.619, 2.805, -2.296], [-9.716, 0.0, -0.316], [-11.336, 2.805, -0.316], [-6.478, 0.0, -0.316], [-8.097, 2.805, -0.316], [-3.239, 0.0, -0.316], [-4.858, 2.805, -0.316], [0.0, 0.0, -0.316], [-1.619, 2.805, -0.316], [-11.336, 4.675, 0.316], [0.0, 1.87, 0.316], [-8.097, 4.675, 0.316], [-9.716, 1.87, 0.316], [-4.858, 4.675, 0.316], [-6.478, 1.87, 0.316], [-1.619, 4.675, 0.316], [-3.239, 1.87, 0.316], [-11.336, 4.675, 2.296], [0.0, 1.87, 2.296], [-8.097, 4.675, 2.296], [-9.716, 1.87, 2.296], [-4.858, 4.675, 2.296], [-6.478, 1.87, 2.296], [-1.619, 4.675, 2.296], [-3.239, 1.87, 2.296], [-9.716, 0.0, 2.929], [-11.336, 2.805, 2.929], [-6.478, 0.0, 2.929], [-8.097, 2.805, 2.929], [-3.239, 0.0, 2.929], [-4.858, 2.805, 2.929], [0.0, 0.0, 2.929], [-1.619, 2.805, 2.929], [-9.716, -0.004, 4.905], [-11.339, 2.797, 4.917], [-6.48, -0.007, 4.918], [-8.104, 2.799, 4.901], [-3.243, -0.004, 4.904], [-4.856, 2.798, 4.901], [-0.002, 0.001, 4.907], [-1.62, 2.797, 4.917], [-11.337, 4.675, 5.526], [-0.002, 1.862, 5.557], [-8.106, 4.661, 5.537], [-9.714, 1.861, 5.541], [-4.853, 4.661, 5.536], [-6.48, 1.877, 5.523], [-1.622, 4.675, 5.526], [-3.246, 1.861, 5.541], [-4.865, 2.786, 8.195], [-8.098, 2.785, 8.197], [-11.336, 4.688, 7.502], [-1.627, 4.688, 7.502], [-6.482, 1.896, 7.495], [-0.004, 1.858, 7.547], [-8.115, 4.647, 7.516], [-4.848, 4.647, 7.515], [-6.481, 0.009, 8.033], [-9.717, 5.597, 8.167], [-3.246, 5.597, 8.167], [-3.259, 1.853, 7.518], [-9.704, 1.852, 7.519], [-1.65, 2.82, 8.107], [-11.313, 2.82, 8.108], [-0.004, 5.573, 8.167], [-7.992, 4.732, 10.758], [-4.973, 4.732, 10.761], [-6.482, 0.064, 9.986], [-1.646, 2.842, 10.073], [-11.319, 2.841, 10.074], [-3.137, 1.798, 10.837], [-9.829, 1.796, 10.842], [-3.28, 5.579, 10.15], [-9.686, 5.578, 10.151], [-0.005, 5.569, 10.164], [-0.006, 1.851, 10.531], [-8.114, 2.766, 10.181], [-4.852, 2.767, 10.178], [-11.293, 4.7, 10.935], [-1.673, 4.7, 10.938], [-6.482, 1.818, 10.91], [-4.317, 3.199, 12.9], [-8.637, 3.199, 12.9], [-12.957, 3.186, 12.863], [-10.839, 4.608, 13.585], [-2.118, 4.604, 13.586], [-10.757, 1.726, 13.47], [-2.2, 1.721, 13.467], [-6.478, 1.803, 13.584], [-6.477, 4.71, 13.223], [-12.955, 0.44, 14.632], [-4.341, 0.345, 14.606], [-8.617, 0.354, 14.611], [-6.482, 3.249, 15.887], [-10.812, 3.127, 15.916], [-2.148, 3.137, 15.917], [-8.637, 1.773, 16.97], [-12.965, 1.756, 17.043], [-4.321, 1.772, 16.956], [-8.64, 4.587, 16.985], [-12.942, 4.581, 16.968], [-4.337, 4.586, 16.988], [-6.483, 0.4, 18.044], [-10.787, 0.364, 18.063], [-2.173, 0.347, 18.04], [-8.64, 3.19, 19.342], [-12.942, 3.204, 19.358], [-4.32, 3.158, 19.335], [-10.755, 1.769, 20.444], [-2.138, 1.772, 20.411], [-6.526, 1.779, 20.437], [-10.798, 4.574, 20.451], [-2.18, 4.581, 20.43], [-6.452, 4.58, 20.425], [-8.629, 0.293, 21.506], [-12.939, 0.401, 21.434], [-4.332, 0.433, 21.424]]}}, {"contact_face": "(0001)", "contact_strains_percent": [3.6, 3.6], "area_angstrom2": 63.6, "formula": "O63Pt20Sn24Zn63", "electron_barrier_eV": -0.26, "hole_barrier_eV": 2.76, "interface_energy_J_per_m2": 1.36, "rough_electron_barrier_at_the_opposite_face_eV": 0.48, "k_mesh": [4, 4, 1], "largest_force_eV_per_angstrom": 0.065, "relaxation_settled": true, "thickest_mixed_layer_angstrom": 0.0, "contact_atoms": 44, "contact_atoms_over_3.6_angstrom_from_the_semiconductors": 30, "structure_from_the_learned_potential": {"lattice_angstrom": [[-1.619, 8.415, 0.0], [-6.478, -5.61, 0.0], [1.088, -0.273, 38.782]], "species": ["Sn", "Sn", "Sn", "Sn", "Pt", "Pt", "Pt", "Pt", "Sn", "Sn", "Sn", "Sn", "O", "O", "O", "O", "O", "O", "O", "Zn", "Zn", "Zn", "Zn", "Zn", "Zn", "Zn", "O", "O", "O", "O", "O", "O", "O", "Zn", "Zn", "Zn", "Zn", "Zn", "Zn", "Zn", "O", "O", "O", "O", "O", "O", "O", "Zn", "Zn", "Zn", "Zn", "Zn", "Zn", "Zn", "O", "O", "O", "O", "O", "O", "O", "Zn", "Zn", "Zn", "Zn", "Zn", "Zn", "Zn", "O", "O", "O", "O", "O", "O", "O", "Zn", "Zn", "Zn", "Zn", "Zn", "Zn", "Zn", "O", "O", "O", "O", "O", "O", "O", "Zn", "Zn", "Zn", "Zn", "Zn", "Zn", "Zn", "O", "O", "O", "O", "O", "O", "O", "Zn", "Zn", "Zn", "Zn", "Zn", "Zn", "Zn", "Zn", "Zn", "Zn", "O", "O", "O", "O", "Zn", "Zn", "Zn", "O", "O", "O", "Zn", "O", "O", "O", "Zn", "Zn", "Zn", "Zn", "O", "O", "O", "O", "Zn", "Zn", "Zn", "Sn", "Sn", "Sn", "Sn", "Pt", "Pt", "Pt", "Pt", "Sn", "Sn", "Sn", "Sn", "Pt", "Pt", "Pt", "Pt", "Sn", "Sn", "Sn", "Sn", "Pt", "Pt", "Pt", "Pt", "Sn", "Sn", "Sn", "Sn", "Pt", "Pt", "Pt", "Pt"], "cartesian_positions_angstrom": [[-5.166, 0.708, -15.364], [-1.892, 3.546, -15.344], [-4.33, -3.502, -15.343], [-1.114, -0.672, -15.339], [-2.737, 1.232, -13.971], [-5.936, -1.699, -13.93], [-6.805, 2.58, -13.971], [-3.516, 5.417, -13.909], [-3.509, -1.063, -12.799], [-4.416, 3.055, -12.881], [-0.466, 1.645, -12.571], [-7.431, 0.224, -12.816], [-1.484, 2.654, -10.794], [-3.309, -0.192, -10.817], [-6.63, 0.099, -10.812], [-4.756, 2.829, -10.794], [-4.875, -2.805, -10.63], [-0.079, 0.21, -10.808], [-3.168, 5.602, -10.621], [-3.159, 1.731, -10.231], [-5.036, -0.945, -10.124], [-6.528, 2.021, -10.25], [-1.673, 4.52, -10.116], [-1.548, -0.957, -10.141], [-4.831, 4.786, -10.123], [-6.367, -3.683, -9.802], [-3.232, 1.848, -8.242], [-4.887, -0.904, -8.153], [-6.489, 1.895, -8.254], [-1.603, 4.63, -8.142], [-1.604, -0.917, -8.152], [-4.861, 4.672, -8.125], [-6.471, -3.735, -7.91], [-3.226, 5.607, -7.551], [-8.083, 2.761, -7.46], [-3.24, -0.005, -7.538], [-4.853, 2.788, -7.571], [-4.806, -2.759, -7.455], [-6.503, 0.037, -7.536], [-1.68, 2.791, -7.453], [-4.843, -2.793, -5.492], [-6.481, 0.014, -5.561], [-3.241, 0.003, -5.561], [-4.857, 2.796, -5.584], [0.002, -0.013, -5.502], [-1.637, 2.808, -5.497], [-3.235, 5.612, -5.561], [-6.476, -3.738, -4.909], [-1.62, 4.689, -4.905], [-4.864, -0.918, -4.903], [-6.464, 1.872, -4.898], [-1.633, -0.944, -4.905], [-3.256, 1.861, -4.898], [-4.841, 4.661, -4.912], [-6.478, -3.74, -2.929], [-1.619, 4.675, -2.929], [-4.858, -0.935, -2.929], [-6.478, 1.87, -2.929], [-1.619, -0.935, -2.929], [-3.239, 1.87, -2.929], [-4.858, 4.675, -2.929], [-4.858, -2.805, -2.296], [-6.478, 0.0, -2.296], [-3.239, 0.0, -2.296], [-4.858, 2.805, -2.296], [0.0, 0.0, -2.296], [-1.619, 2.805, -2.296], [-3.239, 5.61, -2.296], [-4.858, -2.805, -0.316], [-6.478, 0.0, -0.316], [-3.239, 0.0, -0.316], [-4.858, 2.805, -0.316], [0.0, 0.0, -0.316], [-1.619, 2.805, -0.316], [-3.239, 5.61, -0.316], [-6.478, -3.74, 0.316], [-1.619, 4.675, 0.316], [-4.858, -0.935, 0.316], [-6.478, 1.87, 0.316], [-1.619, -0.935, 0.316], [-3.239, 1.87, 0.316], [-4.858, 4.675, 0.316], [-6.478, -3.74, 2.296], [-1.619, 4.675, 2.296], [-4.858, -0.935, 2.296], [-6.478, 1.87, 2.296], [-1.619, -0.935, 2.296], [-3.239, 1.87, 2.296], [-4.858, 4.675, 2.296], [-4.858, -2.805, 2.929], [-6.478, 0.0, 2.929], [-3.239, 0.0, 2.929], [-4.858, 2.805, 2.929], [0.0, 0.0, 2.929], [-1.619, 2.805, 2.929], [-3.239, 5.61, 2.929], [-4.861, -2.8, 4.928], [-6.478, -0.0, 4.899], [-3.241, -0.003, 4.922], [-4.862, 2.8, 4.928], [0.003, 0.0, 4.922], [-1.622, 2.808, 4.922], [-3.234, 5.61, 4.927], [-6.483, -3.742, 5.518], [-1.602, 4.679, 5.52], [-4.873, -0.922, 5.521], [-6.483, 1.85, 5.52], [-1.619, -0.932, 5.518], [-3.237, 1.865, 5.519], [-4.859, 4.674, 5.507], [-1.585, 8.404, 8.092], [-3.264, -0.031, 8.093], [-1.632, 2.839, 8.089], [-6.49, 1.814, 7.513], [-4.9, -0.899, 7.514], [-1.568, 4.692, 7.513], [-4.858, 4.674, 7.522], [-3.2, 5.599, 8.044], [-4.89, 2.775, 8.042], [-4.87, -2.767, 8.041], [-6.492, -3.741, 7.527], [-1.613, -0.924, 7.526], [-3.233, 1.856, 7.529], [-6.479, -0.002, 8.303], [-3.201, 5.617, 10.043], [-4.878, 2.763, 10.042], [-4.888, -2.773, 10.04], [-1.576, -0.925, 10.55], [-6.513, -3.707, 10.534], [-3.257, 1.823, 10.526], [-4.862, 4.672, 10.452], [-6.482, -0.0, 10.313], [-3.265, -0.089, 10.113], [-1.687, 2.871, 10.109], [-1.533, 8.438, 10.109], [-1.702, 4.765, 11.005], [-6.366, 1.892, 11.01], [-4.906, -1.053, 11.007], [-1.806, 7.423, 13.022], [-4.018, 0.624, 13.028], [-0.703, 3.138, 13.022], [-4.867, 4.663, 13.059], [-2.363, 4.99, 13.91], [-4.788, -1.746, 13.901], [-5.846, 2.33, 13.896], [-1.636, 0.926, 14.078], [-5.664, -4.207, 15.404], [-6.488, -0.014, 15.361], [-3.268, 2.799, 15.412], [-2.436, -1.439, 15.408], [-4.877, -1.891, 16.668], [-1.629, 0.916, 16.751], [-5.674, 2.318, 16.661], [-2.442, 5.133, 16.677], [-4.067, 0.449, 18.05], [-0.821, 3.262, 18.055], [-4.872, 4.66, 18.047], [-1.626, 7.459, 18.053], [-4.875, -1.887, 19.384], [-1.636, 0.917, 19.419], [-5.677, 2.32, 19.371], [-2.446, 5.126, 19.393], [-2.437, -1.422, 20.756], [-5.685, -4.224, 20.75], [-3.255, 2.794, 20.758], [-6.492, -0.02, 20.748], [-4.868, -1.891, 22.095], [-1.639, 0.918, 22.101], [-5.695, 2.321, 22.073], [-2.438, 5.125, 22.112]]}, "structure_relaxed_in_r2scan": {"lattice_angstrom": [[-1.619, 8.415, 0.0], [-6.478, -5.61, 0.0], [1.086, -0.269, 38.824]], "species": ["Sn", "Sn", "Sn", "Sn", "Pt", "Pt", "Pt", "Pt", "Sn", "Sn", "Sn", "Sn", "O", "O", "O", "O", "O", "O", "O", "Zn", "Zn", "Zn", "Zn", "Zn", "Zn", "Zn", "O", "O", "O", "O", "O", "O", "O", "Zn", "Zn", "Zn", "Zn", "Zn", "Zn", "Zn", "O", "O", "O", "O", "O", "O", "O", "Zn", "Zn", "Zn", "Zn", "Zn", "Zn", "Zn", "O", "O", "O", "O", "O", "O", "O", "Zn", "Zn", "Zn", "Zn", "Zn", "Zn", "Zn", "O", "O", "O", "O", "O", "O", "O", "Zn", "Zn", "Zn", "Zn", "Zn", "Zn", "Zn", "O", "O", "O", "O", "O", "O", "O", "Zn", "Zn", "Zn", "Zn", "Zn", "Zn", "Zn", "O", "O", "O", "O", "O", "O", "O", "Zn", "Zn", "Zn", "Zn", "Zn", "Zn", "Zn", "Zn", "Zn", "Zn", "O", "O", "O", "O", "Zn", "Zn", "Zn", "O", "O", "O", "Zn", "O", "O", "O", "Zn", "Zn", "Zn", "Zn", "O", "O", "O", "O", "Zn", "Zn", "Zn", "Sn", "Sn", "Sn", "Sn", "Pt", "Pt", "Pt", "Pt", "Sn", "Sn", "Sn", "Sn", "Pt", "Pt", "Pt", "Pt", "Sn", "Sn", "Sn", "Sn", "Pt", "Pt", "Pt", "Pt", "Sn", "Sn", "Sn", "Sn", "Pt", "Pt", "Pt", "Pt"], "cartesian_positions_angstrom": [[-5.134, 0.754, -15.371], [-1.866, 3.594, -15.337], [-4.299, -3.457, -15.333], [-1.087, -0.63, -15.344], [-2.697, 1.254, -13.964], [-5.896, -1.65, -13.951], [-6.766, 2.601, -13.981], [-3.481, 5.443, -13.912], [-3.479, -1.038, -12.803], [-4.392, 3.066, -12.867], [-0.438, 1.663, -12.534], [-7.398, 0.236, -12.825], [-1.481, 2.649, -10.775], [-3.326, -0.214, -10.809], [-6.645, 0.104, -10.811], [-4.745, 2.821, -10.798], [-4.91, -2.831, -10.611], [-0.087, 0.211, -10.795], [-3.184, 5.593, -10.509], [-3.156, 1.716, -10.235], [-5.057, -0.963, -10.135], [-6.524, 2.026, -10.261], [-1.672, 4.516, -10.109], [-1.554, -0.956, -10.131], [-4.858, 4.778, -10.113], [-6.391, -3.702, -9.757], [-3.236, 1.842, -8.245], [-4.893, -0.908, -8.158], [-6.491, 1.894, -8.26], [-1.596, 4.62, -8.127], [-1.608, -0.908, -8.136], [-4.875, 4.664, -8.106], [-6.478, -3.741, -7.872], [-3.227, 5.604, -7.58], [-8.081, 2.751, -7.45], [-3.249, -0.008, -7.539], [-4.856, 2.782, -7.573], [-4.811, -2.755, -7.449], [-6.504, 0.037, -7.54], [-1.69, 2.786, -7.444], [-4.843, -2.793, -5.482], [-6.481, 0.012, -5.558], [-3.244, 0.0, -5.557], [-4.858, 2.791, -5.579], [0.003, -0.019, -5.489], [-1.642, 2.805, -5.484], [-3.235, 5.609, -5.57], [-6.476, -3.74, -4.915], [-1.623, 4.691, -4.912], [-4.866, -0.917, -4.905], [-6.462, 1.87, -4.899], [-1.636, -0.95, -4.912], [-3.258, 1.858, -4.899], [-4.838, 4.66, -4.921], [-6.478, -3.74, -2.929], [-1.619, 4.675, -2.929], [-4.858, -0.935, -2.929], [-6.478, 1.87, -2.929], [-1.619, -0.935, -2.929], [-3.239, 1.87, -2.929], [-4.858, 4.675, -2.929], [-4.858, -2.805, -2.296], [-6.478, 0.0, -2.296], [-3.239, 0.0, -2.296], [-4.858, 2.805, -2.296], [0.0, 0.0, -2.296], [-1.619, 2.805, -2.296], [-3.239, 5.61, -2.296], [-4.858, -2.805, -0.316], [-6.478, 0.0, -0.316], [-3.239, 0.0, -0.316], [-4.858, 2.805, -0.316], [0.0, 0.0, -0.316], [-1.619, 2.805, -0.316], [-3.239, 5.61, -0.316], [-6.478, -3.74, 0.316], [-1.619, 4.675, 0.316], [-4.858, -0.935, 0.316], [-6.478, 1.87, 0.316], [-1.619, -0.935, 0.316], [-3.239, 1.87, 0.316], [-4.858, 4.675, 0.316], [-6.478, -3.74, 2.296], [-1.619, 4.675, 2.296], [-4.858, -0.935, 2.296], [-6.478, 1.87, 2.296], [-1.619, -0.935, 2.296], [-3.239, 1.87, 2.296], [-4.858, 4.675, 2.296], [-4.858, -2.805, 2.929], [-6.478, 0.0, 2.929], [-3.239, 0.0, 2.929], [-4.858, 2.805, 2.929], [0.0, 0.0, 2.929], [-1.619, 2.805, 2.929], [-3.239, 5.61, 2.929], [-4.857, -2.794, 4.916], [-6.477, 0.002, 4.89], [-3.24, -0.002, 4.911], [-4.863, 2.803, 4.917], [0.006, 0.003, 4.911], [-1.623, 2.812, 4.912], [-3.231, 5.61, 4.917], [-6.48, -3.736, 5.513], [-1.599, 4.683, 5.529], [-4.872, -0.918, 5.529], [-6.482, 1.853, 5.529], [-1.616, -0.928, 5.517], [-3.238, 1.868, 5.519], [-4.857, 4.677, 5.513], [-1.586, 8.426, 8.099], [-3.253, -0.026, 8.104], [-1.633, 2.836, 8.093], [-6.49, 1.823, 7.507], [-4.897, -0.891, 7.508], [-1.565, 4.698, 7.509], [-4.856, 4.681, 7.51], [-3.198, 5.609, 8.06], [-4.887, 2.783, 8.062], [-4.868, -2.761, 8.061], [-6.487, -3.725, 7.5], [-1.606, -0.918, 7.506], [-3.239, 1.859, 7.509], [-6.475, 0.008, 8.312], [-3.191, 5.623, 10.043], [-4.884, 2.78, 10.046], [-4.871, -2.751, 10.041], [-1.543, -0.913, 10.607], [-6.507, -3.668, 10.611], [-3.265, 1.819, 10.576], [-4.853, 4.687, 10.49], [-6.473, 0.012, 10.32], [-3.235, -0.099, 10.099], [-1.709, 2.862, 10.081], [-1.525, 8.489, 10.084], [-1.696, 4.728, 10.969], [-6.4, 1.928, 10.994], [-4.859, -1.023, 11.0], [-1.891, 7.417, 13.022], [-3.997, 0.776, 13.013], [-0.607, 3.146, 13.015], [-4.866, 4.689, 13.115], [-2.327, 4.945, 13.952], [-4.722, -1.615, 13.913], [-5.931, 2.342, 13.926], [-1.631, 0.978, 14.162], [-5.693, -4.288, 15.535], [-6.5, -0.056, 15.444], [-3.278, 2.768, 15.528], [-2.452, -1.488, 15.504], [-4.911, -1.974, 16.711], [-1.65, 0.844, 16.826], [-5.676, 2.263, 16.723], [-2.46, 5.09, 16.748], [-4.09, 0.386, 18.074], [-0.834, 3.221, 18.081], [-4.889, 4.615, 18.088], [-1.635, 7.409, 18.086], [-4.881, -1.94, 19.441], [-1.655, 0.869, 19.477], [-5.702, 2.251, 19.423], [-2.464, 5.068, 19.455], [-2.43, -1.425, 20.818], [-5.693, -4.227, 20.806], [-3.252, 2.788, 20.816], [-6.491, -0.024, 20.801], [-4.848, -1.847, 22.126], [-1.617, 0.971, 22.15], [-5.674, 2.375, 22.106], [-2.416, 5.174, 22.147]]}}], "notes_on_the_results": {"notes": ["at electron barriers under 0.37 eV the Fermi level is inside r²SCAN's own conduction band, whose electrons may hold the barrier up", "the search could add or remove atoms at the chemical potentials given, as if from a reservoir, and the interface energy includes what that gained; had the two crystals been their only source, with pure elements left over, the same cells would give 1.48 J/m², or less if those elements reacted in turn"]}, "run_times": ["structure search with the learned potential PET-MAD, 2 runs (170 to 192 atoms): 496 to 1,057 s each on 16 vCPUs (AMD EPYC, Intel Xeon).", "r²SCAN relaxation in our DFT code, 2 runs (170 to 192 atoms): 217 to 363 s each on 16 vCPUs (AMD EPYC).", "r²SCAN single point in our DFT code (192 atoms): 1,641 s on 16 vCPUs (AMD EPYC).", "r²SCAN single point in our DFT code (170 atoms): 477 s on 16 vCPUs (Intel Xeon)."]}